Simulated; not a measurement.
{"formula": "Ba2La3Sn4", "space_group": "P2_1/c", "property": "Mössbauer parameters", "of": {"nucleus": "119Sn"}, "method": {"name": "r²SCAN", "program": "dft", "known_error": "In our tests its isomer shifts missed 27 measured ones by 0.12 mm/s on average, and its splittings were typically a quarter off, and too large for tin(II)."}, "notes": ["The parameters are for atoms at rest. Velocities are for the γ ray of 23.87 keV. The splitting has the sign of eQVzz, for the excited level's tabulated quadrupole moment Q of −132 mb (Stone, IAEA, INDC(NDS)-0833, 2021). A site's number counts its element's sites in the structure's order.", "The hyperfine field rests on the calculated magnetic order, leaves out its orbital and dipolar parts, and isn't given as a value. At Sb in Pd₂MnSb it was 15% too large (Phys. Rev. C 13, OSTI 7362589).", "The isomer shift is against CaSnO₃ or SnO₂, from the density at the nucleus by a straight line that is fitted to the measured shifts of 27 sites. How well it ranks similar crystals hasn't been tested.", "Spin–orbit coupling is left out, which can move the gradients at and beside Sn. In our tests it moved some heavy elements' by next to nothing, and Bi's in Bi₂Se₃ by over half.", "The gradients are those of the magnetic state, whose order, uneven filling of the orbitals or slight distortion can give a site a gradient or an asymmetry that the structure's symmetry forbids.", "The remaining notes are on the crystal's structure and ground state.", "r²SCAN can give a metal moments that are too large, or that the real one lacks, and can choose the wrong order."], "caution": "The crystal's structure or ground state is in some doubt; see the notes after the results.", "structure": {"cell": {"a": 8.856, "b": 8.996, "c": 8.617, "beta": 106.78}, "sites": [["Ba", "4e", 0.3071, 0.1773, 0.4292], ["La", "2a", 0, 0, 0], ["La", "4e", 0.2533, 0.6722, 0.2462], ["Sn", "4e", 0.0037, 0.6205, 0.8728], ["Sn", "4e", 0.4161, 0.5383, 0.6237]], "relaxed_in": "r²SCAN", "starting_structure": "a guess, made by putting other elements into another crystal's structure, and relaxing or resizing it with learned potentials"}, "values": {"sites": {"Sn1": {"isomer_shift_mm_per_s": 1.93, "quadrupole_splitting_mm_per_s": -1.53, "Vzz_1e21_V_per_m2": 18.0, "asymmetry": 0.41, "Vzz_axis": "towards a neighbouring Sn", "contact_hyperfine_field_T": null}, "Sn2": {"isomer_shift_mm_per_s": 1.95, "quadrupole_splitting_mm_per_s": -1.65, "Vzz_1e21_V_per_m2": 19.7, "asymmetry": 0.23, "Vzz_axis": "towards a neighbouring Sn", "contact_hyperfine_field_T": null}}, "mean_isomer_shift_mm_per_s": 1.94}, "ground_state": {"method": "r²SCAN", "program": "dft", "energy_above_hull_meV_per_atom": 0, "magnetic_order": "ferromagnetic", "kind_of_order_is_decided_in_this_method": false}, "notes_on_the_results": {"notes": ["At Sn1 the calculation gives a contact hyperfine field of −1.2 T, counted as positive along the crystal's net spin moment.", "At Sn2 the calculation gives a contact hyperfine field of −0.3 T, counted as positive along the crystal's net spin moment.", "By Löwdin's projections, Sn1's valence shell holds 1.39 s and 3.10 p electrons, of which the p orbital along the axis of Vzz holds 0.86 electrons, and the two across it 1.12 each on average; Sn2's valence shell holds 1.40 s and 3.12 p electrons, of which the p orbital along the axis of Vzz holds 0.84 electrons, and the two across it 1.14 each on average. These counts move charge from anions to cations, so they compare only between sites with like neighbours, and to about 0.03 electron. In our tests such counts followed large changes of a gradient, but not always those of about 10%. In a few test crystals an s electron was worth about +3.6 mm/s of shift, and a p electron −0.4.", "The remaining notes are on the crystal's structure and ground state.", "The magnetic order is undecided, since the lowest states are too close to rank with confidence."]}, "run_times": {"this_property": ["r²SCAN single point with electric field gradients, 2 runs (18 atoms, spin-polarised): 2.1 min (144 k-points) and 4.1 min (288 k-points) on 16 vCPUs (AMD EPYC).", "r²SCAN single point (18 atoms, 144 k-points, spin-polarised): 3.0 min on 16 vCPUs (AMD EPYC).", "Together these used 2.4 vCPU-hours."]}}